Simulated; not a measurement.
{"formula": "La2W3O12", "space_group": "C2/c", "property": "relaxed structure and formation energy", "method": {"name": "r²SCAN", "program": "dft", "known_error": "On oxides and halides in our tests, it missed measured formation enthalpies by 0.07 eV per atom and volumes by 1% on average. Its competing phases and elements may have used one too. Put on one zero, their energies agreed within 0.13 meV per atom in nine of ten, but about one magnetic run in fifty ended in another state."}, "notes": ["A learned potential took the relaxation's first steps, and DFT finished it. No distortion of lower symmetry was looked for, except any that an order of spins or orbitals brings, so the crystal may be unstable against one.", "The values with spin–orbit coupling rest on a further run, with no atom moved. All the others leave it out.", "The hull is built from a list of measured and predicted phases of these elements, in the same method. Most of those were relaxed by a learned potential and then loosely by DFT, which in a few left the potential's cell as it was.", "In our tests the cohesive energies of 22 transition metals missed by 0.4 eV per atom on average, and a compound carries its elements' errors in proportion.", "A label such as W1 counts that element's sites, in the structure's order.", "The formation energy is relative to double hcp La, bcc W and O₂ molecules.", "Our list of phases has no other structure of this formula, so none was compared.", "In a wide-gap oxide of Ti, V, Nb, Ta, Mo or W, the gap in r²SCAN is typically 0 to 15% below the measured edge of absorption, by our tests."], "structure": {"cell": {"a": 7.902, "b": 11.846, "c": 11.717, "beta": 109.42}, "sites": [["La", "8f", 0.1816, 0.1264, 0.096], ["W", "4e", 0, 0.8819, 0.25], ["W", "8f", 0.1543, 0.3537, 0.5464], ["O", "8f", 0.0123, 0.0404, 0.8853], ["O", "8f", 0.0685, 0.3001, 0.9617], ["O", "8f", 0.1179, 0.2126, 0.4266], ["O", "8f", 0.1373, 0.4613, 0.4413], ["O", "8f", 0.1909, 0.2043, 0.7803], ["O", "8f", 0.219, 0.4223, 0.69]], "relaxed_in": "r²SCAN", "before_relaxation": {"source": "a calculated one from the Materials Project", "space_group": "C2/c", "cell": {"a": 7.922, "b": 11.838, "c": 11.707, "beta": 109.51}, "sites": [["La", "8f", 0.1814, 0.1264, 0.0963], ["W", "4e", 0, 0.8823, 0.25], ["W", "8f", 0.153, 0.3537, 0.5453], ["O", "8f", 0.0128, 0.0402, 0.8865], ["O", "8f", 0.0704, 0.301, 0.9622], ["O", "8f", 0.1171, 0.2123, 0.4278], ["O", "8f", 0.136, 0.4621, 0.4396], ["O", "8f", 0.1913, 0.2047, 0.7799], ["O", "8f", 0.221, 0.4224, 0.6903]]}}, "values": {"formation_energy_eV_per_atom": -2.867, "energy_above_hull_meV_per_atom": 0, "cohesive_energy_eV_per_atom": 6.74, "band_gap_eV": 4.28, "gap_is_direct": false, "least_direct_gap_eV": 4.36, "density_g_per_cm3": 6.56, "volume_Å3_per_atom": 15.21, "magnetic_order": "none", "formation_energy_with_spin_orbit_eV_per_atom": -2.858, "band_gap_with_spin_orbit_eV": 4.25, "least_direct_gap_with_spin_orbit_eV": 4.33, "dimensions_of_bonding": 3, "is_polar": false, "nearest_neighbours_Å": {"W–O": 1.75, "La–O": 2.43}, "neighbours": {"La": "8 O at 2.43 to 2.59 Å", "W1": "4 O (2 at 1.76 and 2 at 1.81 Å) [WO₄ tetrahedron, angles 105 to 119°]", "W2": "5 O (4 at 1.75 to 1.89 and 1 at 2.14 Å) [distorted WO₅ square pyramid]", "O1 and O2": "1 W at 1.81 to 1.84 Å and 2 La at 2.45 to 2.59 Å", "O3": "2 W at 1.89 and 2.14 Å (108° apart) and 1 La at 2.51 Å", "O4, O5 and O6": "1 W at 1.75 to 1.78 Å and 1 La at 2.43 to 2.55 Å"}, "shortest_distances_of_other_pairs_Å": {"W–W": 3.26, "La–W": 3.76}, "lowest_mixture_of_other_formulas": [{"formula": "La2W2O9", "space_group": "P2_1/c", "share_of_atoms": 0.765, "formation_energy_eV_per_atom": -3.036, "structure_is_by_analogy": true}, {"formula": "WO3", "space_group": "P-1", "share_of_atoms": 0.235, "formation_energy_eV_per_atom": -2.313, "structure_is_from": "the Materials Project"}], "energy_above_that_mixture_meV_per_atom": -1}, "measured": ["The measured bulk modulus is 63.4 GPa, at room temperature, by x-ray diffraction under pressure, on a powder (Sabalisck et al., Physical Review B, 2014).", "Measured: density 6570 kg/m³, or 6.57 g/cm³.", "Measured: density 6570 kg/m³.", "Measured: formation enthalpy -4540 kJ/mol."], "notes_on_the_results": {"notes": ["Through its 8 O, La shares edges with 2 La and 1 W, and corners with 7 W. Through its 4 O, W1 shares corners with 6 La. Through its 5 O, W2 shares edges with 1 La and 1 W, and corners with 4 La.", "The La₂W₂O₉ in the mixture lies 4 meV per atom below a measured form, which is in space group P-1 (COD 1507758).", "The relaxed crystal is itself among the listed phases, one from the Materials Project, and the Materials Project or the COD lists a sample in its space group.", "No moments survive from a start with parallel spins.", "The band gap is indirect, from the zone-boundary point k = (0, 1, 0) to Γ. The least direct gap lies at Γ. Here k is in the reciprocal axes of the conventional cell."]}, "run_times": {"relaxation_and_ground_state": ["The learned potential PET-MAD, first guess at the structure, which DFT may not use (34 atoms): 14 s on 4 vCPUs (Intel Xeon).", "r²SCAN single point, 2 runs (34 atoms): 10 s (18 k-points, spin-polarised) and 14 s (96 k-points) on 16 vCPUs (AMD EPYC).", "r²SCAN single point (34 atoms, 12 k-points): 11 s on 4 vCPUs (AMD EPYC).", "r²SCAN relaxation (34 atoms, 18 k-points, 5 steps): 11 s on 16 vCPUs (AMD EPYC).", "r²SCAN single point with band energies, 3 runs (34 atoms, 18 k-points): from 8 s (bands at 12 k-points) to 15 s (bands at 34 k-points) on 16 vCPUs (AMD EPYC), summing to 37 s.", "r²SCAN+SOC single point with band energies (34 atoms, 12 k-points, bands at 10 k-points): 26 s on 16 vCPUs (AMD EPYC).", "Together these used 28 vCPU-minutes."]}}